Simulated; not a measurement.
{"material": "amorphous SiO₂/largely crystalline HfO₂ with an oxide layer of 50% Ga and 50% Ta", "family": "dipole layers between amorphous silica and largely crystalline hafnia", "design": {"dopant": "Ta", "codopant": "Ga", "share": 50}, "added_cations_1e14_per_cm2": {"Ga": 3.63, "Ta": 3.63}, "method": "Learned potentials made this structure. NEP89 quenched the two films, and PET-MAD relaxed them, and then, with every mass set to 25 u, melted the middle of the stack at 5000 K, held it at 3200 K for 4.5 ps, cooled it to 1400 K in 9 ps and then to 100 K, and relaxed it. r²SCAN at 500 eV (PAW, Γ point, dipole correction) then relaxed it for up to 12 steps, towards 0.12 eV/Å. Atoms tagged 0 stayed where the potentials put them, and those tagged 2 moved as one body. The undoped stacks' and crystalline oxides' values were calculated beforehand in the DFT code, with the same PAW files. A threshold shift is the vacuum step of a blank, which is the same stack with a layer of HfO₂, less this stack's.", "check_against_measurements": "This method missed its check: for six elements, differences between mean shifts were 0.32 V off, where 0.25 was allowed and predicting no change gives 0.44. That supports a large change's direction, and not its size. The other quantities are unchecked. No measured shift was compared for Ga.", "limits": "There is no silicon channel, gate metal or fixed charge, and the layer was put at the interface by hand. The potentials have no explicit long-range electrostatics. PET-MAD's energies favour large dipoles more than r²SCAN's do, so it probably exaggerates differences between layers. The slab's free faces can set its gap. The melt's height is fixed by an assumed volume for each oxide, which the added thickness mostly repeats.", "note": "This is one small glass. Its step scatters from glass to glass by 0.6 to 1.2 V, depending on the layer, so only the mean of many is a prediction. A state's shares are as the DFT code divides it among the atoms, and another division would give other shares.", "zero_of_the_shifts": "The blank only adds HfO₂ to HfO₂, which should shift nothing, yet its vacuum step lies 0.26 ± 0.05 V from that of the stack with no layer, for an unknown cause. So the zero of these shifts is unsure by about that much, and those from the blank were mostly more negative than the measured ones.", "threshold_shift_of_all_cells_V": {"mean": 0.022, "standard_error": 0.058, "cells": 127, "mean_from_the_stack_with_no_layer": 0.29}, "r2SCAN": {"vacuum_step_hafnia_less_silica_eV": -1.532, "slab_gap_eV": 4.08, "highest_filled_state_shares": {"O": 0.95, "Si": 0.0, "Hf": 0.04, "Ga": 0.0, "Ta": 0.0}, "lowest_empty_state_shares": {"O": 0.34, "Si": 0.0, "Hf": 0.07, "Ga": 0.0, "Ta": 0.58}, "threshold_shift_V": 1.078, "largest_force_left_eV_per_angstrom": 0.099, "dopants": {"Ga": {"effective_coordination_number": 3.74, "oxygen_bond_angstrom": 1.837, "share_of_its_oxygens_on_Si": 0.71, "share_of_its_oxygens_on_Hf": 0.29}, "Ta": {"effective_coordination_number": 5.1, "oxygen_bond_angstrom": 1.93, "share_of_its_oxygens_on_Si": 0.28, "share_of_its_oxygens_on_Hf": 0.5}}, "Si_O_Si_bridges": 40, "oxygens_on_one_Si": 16, "O_O_bonds": 0}, "structure_from_the_learned_potentials": {"cell_angstrom": [10.5, 10.5, 29.0], "elements": "O O Si Si Si O O O Si O O Si O O Si O Si O Si Si O O O O O Si O Si O O O O Si O Si Si O O Si O O O O Si O O O O O O Si O O Si O O O O O O Si O Si O Si Si O O O Si Si O O O O O O O Hf O O Hf O Hf O Hf Hf O Hf O Hf Hf O O Hf O O O Hf O O O O O O Hf O O Hf O O Hf O O Hf O Hf O Hf O Hf Hf Hf O Hf O Hf O O O Hf O O O O O O O O O Hf O O Hf O O Ga O Ta O O Ta O O Ta Ga O O Ga O O Ga Ta O O O O O", "tags": "111000111001100110111010000111100000001000100111101011110011111010111000221111211121221112211211222122211221112111112111122122111212121122111112111111111111111111111111", "positions_angstrom": [[5.585, 8.124, 13.094], [9.583, 1.278, 9.972], [0.393, 5.629, 10.778], [5.177, 0.056, 6.744], [10.236, 8.836, 7.13], [8.065, 0.122, 8.443], [1.539, 5.515, 11.897], [4.989, 9.529, 10.901], [5.979, 2.776, 11.411], [1.141, 4.42, 7.523], [4.697, 5.555, 5.563], [10.432, 2.584, 10.582], [7.372, 2.997, 12.178], [2.021, 5.082, 5.159], [1.091, 3.98, 5.957], [3.14, 8.243, 12.334], [3.187, 0.481, 14.294], [6.965, 6.523, 6.707], [9.177, 10.226, 9.525], [4.823, 4.95, 9.354], [1.079, 6.158, 9.383], [5.476, 10.496, 8.307], [8.145, 6.928, 9.089], [4.266, 1.364, 6.345], [8.49, 2.088, 6.714], [3.159, 6.142, 5.689], [2.283, 10.496, 5.373], [5.1, 0.324, 9.876], [10.088, 4.176, 10.573], [1.37, 2.541, 9.812], [4.969, 6.426, 10.001], [9.384, 10.019, 6.334], [2.674, 8.983, 5.887], [4.204, 9.258, 6.464], [2.622, 1.268, 6.357], [8.585, 3.684, 6.37], [8.774, 4.814, 7.551], [2.877, 6.382, 7.276], [2.135, 1.147, 9.557], [6.706, 0.15, 6.138], [2.934, 7.616, 5.005], [1.292, 8.655, 6.719], [1.41, 0.163, 10.73], [8.154, 0.487, 6.865], [1.854, 2.555, 5.779], [8.587, 9.158, 10.623], [3.24, 4.649, 9.147], [8.57, 9.25, 17.854], [5.594, 3.927, 10.35], [9.471, 7.399, 6.937], [4.646, 4.226, 13.577], [7.084, 4.106, 5.78], [7.387, 6.951, 11.607], [0.861, 0.633, 12.238], [6.098, 1.359, 10.628], [2.658, 9.706, 15.122], [10.009, 3.853, 5.524], [5.543, 4.683, 7.927], [2.107, 0.916, 13.193], [9.87, 6.831, 11.114], [8.49, 7.489, 10.583], [5.181, 6.389, 18.31], [4.459, 9.164, 12.412], [2.164, 1.002, 7.917], [8.621, 6.338, 14.779], [2.068, 5.464, 8.34], [0.116, 2.075, 12.117], [3.687, 1.107, 9.945], [4.805, 2.964, 12.572], [8.352, 6.4, 7.569], [6.032, 5.204, 6.453], [10.206, 9.215, 8.71], [9.428, 3.261, 22.35], [1.923, 10.121, 21.731], [5.602, 1.183, 17.053], [0.887, 3.042, 15.773], [3.179, 10.182, 17.922], [5.592, 8.9, 18.887], [3.365, 8.522, 22.18], [2.197, 7.894, 17.305], [0.441, 8.681, 19.829], [9.064, 5.26, 18.557], [10.007, 8.605, 23.995], [5.958, 3.763, 21.223], [1.953, 1.526, 23.656], [3.134, 1.485, 21.993], [6.949, 10.212, 17.209], [5.092, 5.651, 21.101], [7.658, 2.434, 19.018], [4.182, 3.303, 22.146], [8.74, 1.342, 22.146], [2.049, 10.152, 19.667], [9.163, 1.455, 20.145], [6.864, 4.677, 22.891], [6.032, 10.311, 21.008], [3.299, 1.665, 15.404], [9.819, 6.955, 22.109], [7.266, 7.668, 23.921], [5.99, 6.541, 22.97], [0.581, 0.19, 18.362], [9.934, 10.096, 21.855], [1.558, 3.477, 21.857], [2.034, 8.573, 23.81], [6.787, 1.913, 21.516], [7.149, 6.557, 15.512], [0.68, 6.848, 23.57], [1.777, 6.737, 21.871], [1.844, 1.638, 20.317], [4.29, 8.084, 17.505], [2.466, 2.736, 18.055], [1.946, 4.952, 23.879], [4.344, 1.812, 18.33], [10.043, 3.325, 18.163], [7.923, 10.133, 15.26], [1.276, 6.83, 19.846], [2.438, 5.038, 20.005], [8.773, 5.165, 22.111], [4.515, 3.716, 16.942], [1.212, 3.447, 19.659], [4.581, 6.687, 15.888], [9.316, 9.912, 19.478], [3.077, 5.098, 22.171], [0.565, 3.31, 23.551], [0.255, 6.373, 18.17], [8.436, 8.464, 22.516], [9.949, 1.344, 23.838], [1.485, 9.865, 16.689], [10.284, 5.108, 20.287], [9.696, 5.935, 15.96], [7.433, 10.258, 22.514], [6.322, 7.256, 19.87], [9.97, 5.135, 23.891], [7.856, 4.205, 20.272], [5.45, 8.313, 21.733], [7.476, 6.711, 21.542], [7.773, 8.928, 20.486], [3.995, 6.688, 23.231], [4.361, 10.446, 22.418], [5.583, 8.997, 16.205], [2.983, 8.229, 20.124], [5.843, 5.152, 16.749], [4.201, 0.762, 20.126], [8.375, 1.4, 17.412], [0.741, 10.194, 23.444], [3.29, 4.176, 14.432], [1.732, 6.724, 14.514], [5.772, 7.706, 14.886], [7.844, 6.717, 18.792], [9.764, 2.252, 16.358], [8.592, 5.233, 13.658], [8.963, 7.79, 14.125], [1.043, 6.619, 16.217], [5.628, 3.025, 19.342], [10.49, 0.549, 15.715], [9.525, 9.512, 14.654], [2.588, 6.582, 12.876], [5.97, 4.264, 14.57], [8.64, 2.78, 15.053], [5.652, 6.668, 11.644], [2.102, 5.168, 16.718], [6.89, 0.559, 19.251], [7.669, 3.707, 13.787], [2.723, 3.433, 16.103], [7.489, 4.208, 17.569], [4.456, 5.686, 12.786], [10.323, 10.113, 13.019], [4.455, 10.459, 13.399], [0.136, 8.529, 15.949]]}, "structure_after_r2SCAN": {"cell_angstrom": [10.5, 10.5, 29.0], "elements": "O O Si Si Si O O O Si O O Si O O Si O Si O Si Si O O O O O Si O Si O O O O Si O Si Si O O Si O O O O Si O O O O O O Si O O Si O O O O O O Si O Si O Si Si O O O Si Si O O O O O O O Hf O O Hf O Hf O Hf Hf O Hf O Hf Hf O O Hf O O O Hf O O O O O O Hf O O Hf O O Hf O O Hf O Hf O Hf O Hf Hf Hf O Hf O Hf O O O Hf O O O O O O O O O Hf O O Hf O O Ga O Ta O O Ta O O Ta Ga O O Ga O O Ga Ta O O O O O", "tags": "111000111001100110111010000111100000001000100111101011110011111010111000221111211121221112211211222122211221112111112111122122111212121122111112111111111111111111111111", "positions_angstrom": [[5.671, 8.111, 12.96], [9.634, 1.262, 9.974], [0.42, 5.625, 10.75], [5.177, 0.056, 6.744], [10.236, 8.836, 7.13], [8.065, 0.122, 8.443], [1.603, 5.481, 11.826], [5.028, 9.55, 10.795], [6.116, 2.777, 11.287], [1.141, 4.42, 7.523], [4.697, 5.555, 5.563], [10.466, 2.594, 10.559], [7.547, 3.002, 11.972], [2.021, 5.082, 5.159], [1.091, 3.98, 5.957], [3.24, 8.228, 12.214], [3.37, 0.478, 14.164], [6.965, 6.523, 6.707], [9.184, 10.227, 9.522], [4.823, 4.969, 9.334], [1.074, 6.179, 9.353], [5.476, 10.496, 8.307], [8.16, 6.927, 9.087], [4.266, 1.364, 6.345], [8.49, 2.088, 6.714], [3.159, 6.142, 5.689], [2.283, 10.496, 5.373], [5.135, 0.374, 9.838], [10.1, 4.184, 10.553], [1.398, 2.583, 9.778], [4.975, 6.463, 9.935], [9.384, 10.019, 6.334], [2.674, 8.983, 5.887], [4.204, 9.258, 6.464], [2.622, 1.268, 6.357], [8.585, 3.684, 6.37], [8.774, 4.814, 7.551], [2.877, 6.382, 7.276], [2.214, 1.219, 9.529], [6.706, 0.15, 6.138], [2.934, 7.616, 5.005], [1.292, 8.655, 6.719], [1.555, 0.206, 10.684], [8.154, 0.487, 6.865], [1.854, 2.555, 5.779], [8.597, 9.154, 10.621], [3.24, 4.66, 9.161], [8.869, 9.121, 17.571], [5.644, 3.975, 10.32], [9.471, 7.399, 6.937], [4.827, 4.182, 13.441], [7.084, 4.106, 5.78], [7.471, 6.886, 11.589], [1.027, 0.684, 12.175], [6.214, 1.366, 10.515], [2.865, 9.612, 14.856], [10.009, 3.853, 5.524], [5.543, 4.683, 7.927], [2.263, 1.02, 13.133], [9.937, 6.856, 11.097], [8.549, 7.486, 10.567], [5.433, 6.267, 18.117], [4.55, 9.161, 12.302], [2.164, 1.002, 7.917], [8.85, 6.279, 14.555], [2.068, 5.464, 8.34], [0.214, 2.09, 12.086], [3.773, 1.247, 9.906], [4.988, 2.892, 12.487], [8.352, 6.4, 7.569], [6.032, 5.204, 6.453], [10.206, 9.215, 8.71], [9.761, 3.096, 22.092], [2.255, 9.956, 21.473], [5.974, 1.129, 16.863], [1.091, 3.024, 15.531], [3.482, 10.085, 17.684], [5.889, 8.781, 18.693], [3.698, 8.356, 21.922], [2.43, 7.835, 17.114], [0.734, 8.524, 19.592], [9.311, 5.11, 18.324], [10.34, 8.44, 23.737], [6.278, 3.592, 20.975], [2.286, 1.361, 23.398], [3.467, 1.32, 21.735], [7.226, 10.078, 16.973], [5.409, 5.481, 20.858], [7.948, 2.282, 18.765], [4.515, 3.138, 21.888], [9.072, 1.177, 21.887], [2.344, 9.996, 19.424], [9.493, 1.317, 19.896], [7.196, 4.512, 22.632], [6.354, 10.149, 20.739], [3.484, 1.544, 15.393], [10.152, 6.79, 21.851], [7.598, 7.503, 23.663], [6.323, 6.376, 22.712], [0.871, 0.05, 18.154], [10.266, 9.931, 21.597], [1.89, 3.312, 21.598], [2.367, 8.408, 23.552], [7.132, 1.76, 21.241], [7.379, 6.501, 15.282], [1.012, 6.682, 23.312], [2.109, 6.572, 21.613], [2.157, 1.472, 20.084], [4.532, 7.966, 17.354], [2.685, 2.629, 17.857], [2.278, 4.787, 23.621], [4.608, 1.698, 18.045], [10.285, 3.196, 17.925], [8.133, 10.045, 15.027], [1.552, 6.674, 19.613], [2.713, 4.874, 19.75], [9.105, 5.0, 21.853], [4.748, 3.619, 16.767], [1.472, 3.284, 19.449], [4.809, 6.588, 15.72], [9.606, 9.774, 19.209], [3.409, 4.932, 21.913], [0.898, 3.144, 23.292], [0.474, 6.264, 17.967], [8.768, 8.299, 22.258], [10.282, 1.179, 23.58], [1.761, 9.799, 16.454], [10.57, 4.958, 20.06], [9.919, 5.878, 15.742], [7.765, 10.093, 22.256], [6.619, 7.11, 19.631], [10.302, 4.97, 23.633], [8.164, 4.059, 20.006], [5.782, 8.148, 21.475], [7.805, 6.548, 21.282], [8.099, 8.749, 20.229], [4.328, 6.523, 22.973], [4.693, 10.28, 22.16], [5.801, 8.903, 16.034], [3.305, 8.066, 19.85], [6.088, 5.042, 16.552], [4.533, 0.647, 19.868], [8.676, 1.262, 17.168], [1.074, 10.029, 23.186], [3.484, 4.068, 14.295], [1.968, 6.637, 14.372], [5.969, 7.623, 14.71], [8.092, 6.569, 18.495], [9.989, 2.179, 16.094], [8.838, 5.151, 13.456], [9.229, 7.719, 13.907], [1.242, 6.567, 16.049], [5.926, 2.858, 19.104], [10.74, 0.48, 15.507], [9.752, 9.436, 14.468], [2.739, 6.539, 12.711], [6.176, 4.242, 14.396], [8.837, 2.662, 14.793], [5.735, 6.668, 11.534], [2.342, 5.124, 16.592], [7.27, 0.376, 19.017], [7.872, 3.66, 13.591], [2.898, 3.409, 15.974], [7.751, 4.077, 17.303], [4.581, 5.636, 12.664], [10.542, 10.074, 12.867], [4.614, 10.493, 13.232], [0.394, 8.464, 15.747]]}, "run_times": ["melt and quench of 2 cells with the learned potential PET-MAD, 64 runs (168 atoms): 1,980 to 5,431 s each on 4 vCPUs (AMD EPYC, Intel Xeon).", "r²SCAN relaxation, 128 runs (168 atoms): 87 to 1,129 s each on 16 vCPUs (AMD EPYC, Intel Xeon).", "HSE06 single point, 4 runs (168 atoms): 411 to 964 s each on 16 vCPUs (AMD EPYC, Intel Xeon)."]}